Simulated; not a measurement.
{"formula": "Y3IrGa3", "space_group": "C2/m", "property": "plasma frequency and Fermi velocity", "method": {"name": "r²SCAN", "program": "The DFT code and BoltzTraP2 26.3.1", "known_error": "In our tests on 28 metals, its plasma frequencies missed the measured ones by 13% in the median and were mostly too high, most of all in the magnets Fe and FeSn, at 1.7 and 2.6 times the measured."}, "notes": ["BoltzTraP2 interpolated the bands from 1504 irreducible k-points. The sums over the Fermi surface are at 300 K, without spin–orbit coupling. The plasma frequency is Drude's, unscreened. All electrons are taken to have one mean free path λ, which isn't calculated. Correlations that make electrons heavier are left out."], "structure": {"cell": {"a": 10.829, "b": 4.282, "c": 14.052, "beta": 109.67}, "sites": [["Y", "4i", 0.028, 0, 0.3825], ["Y", "4i", 0.1051, 0, 0.922], ["Y", "4i", 0.2373, 0, 0.238], ["Ir", "4i", 0.2537, 0, 0.6014], ["Ga", "4i", 0.3616, 0, 0.4625], ["Ga", "4i", 0.3923, 0, 0.9241], ["Ga", "4i", 0.4666, 0, 0.7658]], "relaxed_in": "r²SCAN", "starting_structure": "a calculated one from the Alexandria database"}, "values": {"plasma_frequency_eV": 2.33, "rms_fermi_velocity_1e5_m_per_s": 3.49, "resistivity_times_mean_free_path_1e-16_ohm_m2": 32.8, "lowest_plasma_frequency_eV": 1.67, "highest_plasma_frequency_eV": 3.04, "resistivity_times_mean_free_path_along_best_axis_1e-16_ohm_m2": 19.9, "resistivity_times_mean_free_path_along_worst_axis_1e-16_ohm_m2": 59.9}, "ground_state": {"method": "r²SCAN", "program": "dft", "energy_above_hull_meV_per_atom": 12, "magnetic_order": "none"}, "notes_on_the_results": {"notes": ["The plasma frequency is 3.04 eV along b, 2.07 normal to the bc plane and 1.67 along c, with a root mean square of 2.33. On their own k-mesh, these sums have 0.38 states per eV and atom at the Fermi level.", "The resistivity times λ is 19.9 × 10⁻¹⁶ Ω m² along b, 41.0 normal to the bc plane and 59.9 along c, with a harmonic mean of 32.8."]}, "run_times": {"this_property": ["r²SCAN single point with band energies, 8 runs (14 atoms, 144 k-points): from 14 s (bands at 82 k-points) to 53 s (bands at 752 k-points) on 16 vCPUs (AMD EPYC), summing to 4.7 min.", "BoltzTraP2, band interpolation and Boltzmann transport, 4 runs (14 atoms, 10 bands): from 3 s (82 irreducible k-points) to 10 s (1,504 irreducible k-points) on 4 vCPUs (AMD EPYC), summing to 19 s.", "Together these used 76 vCPU-minutes."]}}